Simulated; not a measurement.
{"formula": "K2TiO3", "space_group": "Cmcm", "property": "point defect", "of": {"defect": "F on O's site", "site": ["O", "8e", 0.3737, 0, 0]}, "method": {"name": "HSE06 supercell at one k-point, with the atoms held where r²SCAN left them after a search in PBEsol, and corrected for its size", "program": "VASP 6.6.1, with our DFT code for the band gap and the permittivities, and pydefect 0.10.1 for the correction"}, "notes": ["Only the nearest neighbours are listed, so longer bonds may be left out.", "In such a compound of Ti, HSE06's gap may be too wide as well as too narrow, and the levels' depths err with it.", "The remaining notes are on the crystal's structure and ground state.", "In a wide-gap oxide of Ti, V, Nb, Ta, Mo or W, the gap in r²SCAN is typically 0 to 15% below the measured edge of absorption, by our tests."], "caution": "Some of these results are doubtful; see the notes after them.", "structure": {"cell": {"a": 10.029, "b": 6.955, "c": 5.446}, "sites": [["K", "8g", 0.1624, 0.1482, 0.25], ["Ti", "4c", 0, 0.5852, 0.25], ["O", "4c", 0, 0.8379, 0.25], ["O", "8e", 0.3737, 0, 0]], "relaxed_in": "r²SCAN", "starting_structure": "a calculated one from the Materials Project"}, "values": {"host_band_gap_eV": 5.19, "stable_charges": [1, 0], "transition_levels": [{"charges": "+1/0", "above_valence_band_eV": 4.5, "below_conduction_band_eV": 0.7}]}, "ground_state": {"method": "r²SCAN", "program": "our DFT code", "energy_above_hull_meV_per_atom": 0, "magnetic_order": "none"}, "notes_on_the_results": {"notes": ["Charges from +1 to −1 were calculated, in a supercell of 72 atoms whose images lie 10.0 Å apart. There, at one mean-value k-point, away from Γ, VASP relaxed ten defect structures with PBEsol, and then, with r²SCAN, the best at each charge that the defect held. A relaxation stops, often at its first step in the second functional, once it is predicted to gain under 4 meV more in the first or 8 meV in the second, and that gain is counted. One that runs out of steps may have up to 50 meV left. The size correction (after Kumagai and Oba) uses a static permittivity of 7 to 24 by axis. Of two sites it is on the one that is lowest at a charge of +1, by 0.19 eV in PBEsol. Its other charges were started only there, and on another site its levels may differ.", "VASP then ran HSE06 on two of the defect's structures and on the perfect cell, with the atoms held. Those are the states that were stable in r²SCAN or might become so, and the hybrid hasn't tested any other charge. The valence-band top is the perfect cell's highest level, moved by r²SCAN's step from its k-point to the true top, and the gap of 5.2 eV is HSE06's by our DFT code.", "As the Fermi level rises through the gap, the defect's charge goes from +1 to 0. (+1/0) lies 4.50 eV above the valence-band top and 0.70 eV below the conduction-band bottom. No negative state was found to be stable in the gap.", "Counting from the valence-band top, the study from r²SCAN's energies, in the same gap, has (+1/0) at 4.26 eV.", "At a charge of +1, it has 2 Ti at 2.15 Å, 1 O at 2.52 Å and 4 K at 2.70 to 2.87 Å, where O had 2 Ti at 1.95 Å, 1 O at 2.53 Å and 4 K at 2.72 to 2.82 Å. At a charge of 0, with one unpaired electron and 68% of the atoms' spin on two Ti, it has 2 Ti at 2.18 Å, 1 O at 2.53 Å and 4 K at 2.68 to 2.83 Å, where O had 2 Ti at 1.95 Å, 1 O at 2.53 Å and 4 K at 2.72 to 2.82 Å.", "At a charge of 0, HSE06 leaves a force of 0.7 eV/Å, net of any in the perfect cell, on an atom, so that state might gain up to some tenths of an eV by relaxing.", "At a charge of −1 the extra electrons spread widely from each of the search's usual starting structures that settled in PBEsol, whose conduction band lies too low. So three distorted starting structures were relaxed again at a k-point where that band lies 0.22 eV higher. None gave a settled structure with those electrons localised in the gap. A DX centre isn't ruled out."], "on_the_method": {"known_error": "Twenty donors' levels were 0.13 eV from measured ones on average, but the eight deeper than 0.1 eV were 0.3 off and the worst 1.2."}}, "run_times": {"this_property": ["Our DFT code, r²SCAN single point (12 atoms, 75 k-points): 8 s on 4 vCPUs (AMD EPYC).", "Our DFT code, HSE06 single point with band energies (12 atoms, 36 k-points, bands at 2 k-points): 36 s on 16 vCPUs (AMD EPYC).", "Our DFT code, r²SCAN single point with band energies (12 atoms, 90 k-points, bands at 4 k-points): 8 s on 4 vCPUs (AMD EPYC).", "Our DFT code, r²SCAN DFPT Γ-point phonons, permittivity and Born charges with their ground state (12 atoms, 75 k-points, further k-points of its own for the field's response): 27 s on 16 vCPUs (AMD EPYC).", "pydefect, finite-size charge corrections, 11 runs: 2 to 4 s each on 4 vCPUs, summing to 26 s.", "Its runs, timed or not, include those on the perfect crystal, and the semilocal search for the defect's structures."]}}